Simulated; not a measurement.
{"formula": "Cs3TlNi2F9", "space_group": "P-3m1", "property": "effective masses", "method": {"name": "r²SCAN+U without spin–orbit coupling or phonons, as the bare bands' conductivity masses, averaged over each edge's carriers at 300 K", "program": "The DFT code and BoltzTraP2 26.3.1"}, "notes": ["A carrier's mass is the harmonic mean over directions.", "The distance to the next band is the least at one k-point, among the states within 0.1 eV of the edge.", "The moments are held in their order, which a real crystal may have lost at 300 K. Another order, even of nearly the same energy, can halve or double a heavy mass.", "Values are capped at 50 mₑ. A heavier mass is only rough, and the interpolation's noise can make it far too light.", "These masses can depend strongly on the U, and with the same U two codes differed by a quarter in one of our tests. Real carriers in such a crystal may hop as small polarons, which are left out.", "The remaining notes are on the crystal's structure and ground state.", "In our tests on five chlorides and bromides, the gap in r²SCAN with a U was up to 1.5 eV too narrow. We have tested no fluoride, whose gap may be several eV too narrow.", "r²SCAN+U can choose the wrong magnetic order, or give one to a crystal that really has none."], "caution": "Some of these results are doubtful; see the notes after them.", "structure": {"cell": {"a": 6.135, "c": 7.561}, "sites": [["Cs", "1a", 0, 0, 0], ["Cs", "2d", "1/3", "2/3", 0.3299], ["Tl", "1b", 0, 0, 0.5], ["Ni", "2d", "1/3", "2/3", 0.8497], ["F", "3e", 0.5, 0, 0], ["F", "6i", 0.182, 0.818, 0.6905]], "relaxed_in": "r²SCAN+U (U = 2.4 eV on Ni)", "starting_structure": "a calculated one from the Alexandria database"}, "values": {"electron_mass_mₑ": 0.77, "electron_masses_by_direction_mₑ": {"in the ab plane": 0.53, "along c": 7.0}, "electron_density_of_states_mass_mₑ": 0.89, "effective_density_of_conduction_states_at_300_K_per_cm3": 2.1e+19, "distance_to_the_next_conduction_band_of_its_spin_eV": 3.57, "hole_mass_mₑ": 11, "hole_masses_by_direction_mₑ": {"in the ab plane": 7.5, "along c": "over 50"}, "hole_density_of_states_mass_mₑ": 11, "effective_density_of_valence_states_at_300_K_per_cm3": 9.1e+20, "distance_to_the_next_valence_band_of_its_spin_eV": 1.23}, "ground_state": {"method": "r²SCAN+U", "program": "dft", "energy_above_hull_meV_per_atom": 57, "magnetic_order": "antiferromagnetic"}, "notes_on_the_results": {"notes": ["Holes: 7.51 mₑ in the ab plane and 6000 along c, with a harmonic mean of 11.3. Their density-of-states mass, with all bands and valleys, is 10.9 mₑ. At the edge's own wavevector, the next band of its spin lies 1.38 eV lower. Among the states within 0.1 eV of the edge, that vertical distance falls to about 1.23 eV.", "The gap of these bands, 0.24 eV, is well under HSE06's, 1.02, but HSE06 can overstate the gaps of such compounds, so either may be the nearer.", "The real crystal may be a metal, without these band edges.", "The magnetic cell is twice as large as the crystal's primitive cell. That folds the bands, so the next band can be the same one, brought from another wavevector.", "The remaining notes are on the crystal's structure and ground state.", "The ground state's band edges weren't searched for again with spin–orbit coupling, so its gap with that may be too wide."], "on_the_method": {"known_error": "We have no test on magnets or on bands as narrow as its holes', whose masses depend strongly on the functional and the U, and whose real carriers often hop as small polarons."}}, "run_times": {"this_property": ["r²SCAN+U single point with band energies, 5 runs (30 atoms, 243 k-points, spin-polarised): from 25 s (bands at 19 k-points) to 1.7 min (bands at 320 k-points) on 16 vCPUs (AMD EPYC), summing to 4.8 min.", "BoltzTraP2, band interpolation and Boltzmann transport (30 atoms, 4 bands, 192 irreducible k-points): 3 s on 4 vCPUs (AMD EPYC).", "Together these used 76 vCPU-minutes."]}}